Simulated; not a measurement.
{"formula": "Y2MoO6", "space_group": "P4_2/mnm", "property": "Bader charges", "method": {"name": "r²SCAN, with Bader's analysis of the density", "program": "our DFT code", "known_error": "In our tests on over 100 crystals, our DFT code's and VASP's mean charges of an element differed by 0.01 e in the median, and by about 0.3 e at most, in perchlorates, where our DFT code's match a calculation with all the electrons."}, "notes": ["A Bader charge is not an oxidation state: in a salt it's usually smaller, and in an alloy it also counts how the atoms share the space.", "Our own script averages the atoms' charges, and gives any maximum of the density on a bond between two like atoms of a non-metal or metalloid to those atoms.", "The remaining notes are on the crystal's structure and ground state.", "The gap in r²SCAN is typically 20 to 30% too narrow, by our tests."], "caution": "The crystal's structure or ground state is in some doubt; see the notes after the results.", "structure": {"cell": {"a": 4.953, "c": 9.892}, "sites": [["Y", "4e", 0, 0, 0.3319], ["Mo", "2a", 0, 0, 0], ["O", "4f", 0.2741, 0.2741, 0], ["O", "8j", 0.3159, 0.3159, 0.3553]], "relaxed_in": "r²SCAN", "starting_structure": "a calculated one from the Alexandria database"}, "values": {"mean_charges_e": {"Y": 2.27, "Mo": 2.93, "O": -1.25}, "mean_basin_volumes_Å3": {"Y": 12.6, "Mo": 8.5, "O": 14.6}}, "ground_state": {"method": "r²SCAN", "program": "our DFT code", "energy_above_hull_meV_per_atom": 127, "magnetic_order": "none"}, "notes_on_the_results": {"notes": ["The remaining notes are on the crystal's structure and ground state.", "The crystal lies 127 meV per atom above another structure of this formula, a measured one (COD 1533443) in space group C2/c."]}, "run_times": {"this_property": ["Our DFT code, r²SCAN single point with Bader charges (18 atoms, 192 k-points): 17 s on 4 vCPUs (AMD EPYC)."]}}